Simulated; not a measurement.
{"formula": "Cu6SnWSe8", "space_group": "F-43m", "property": "dielectric response", "method": {"name": "r²SCAN perturbation theory, at 0 K", "program": "dft"}, "notes": ["In our tests on crystals that have gaps under 1.5 eV and no Pb or Bi, the electronic permittivity was up to 40% off.", "Our six compounds of Cu had electronic permittivities 15 to 38% too high.", "The indices and the reflectance, at normal incidence, hold well below the gap and above the vibrations, and the polarisability is by Clausius and Mossotti's relation.", "Tensors have x along a and y in the plane of a and b, and a Born tensor is that of the atom at its site's listed position, with a row for each direction of the field. An element's sites are numbered in the structure's order.", "The listed frequencies are harmonic, at Γ and transverse, with each degenerate set given once. Stability away from Γ wasn't calculated.", "The static permittivity is for a cell that keeps its shape, so it leaves out any part from a piezoelectric strain.", "The values leave out spin–orbit coupling.", "The remaining notes are on the crystal's structure and ground state.", "r²SCAN puts Cu's and Ag's filled d levels too high, so such a compound's gap is typically 0.6 to 1.1 eV too narrow, and can close."], "caution": "Some of these results are doubtful; see the notes after them.", "structure": {"cell": {"a": 11.293}, "sites": [["Cu", "24f", 0.2468, 0, 0], ["Sn", "4c", 0.25, 0.25, 0.25], ["W", "4a", 0, 0, 0], ["Se", "16e", 0.3816, 0.3816, 0.3816], ["Se", "16e", 0.8775, 0.8775, 0.8775]], "relaxed_in": "r²SCAN", "starting_structure": "a calculated one from the Open Quantum Materials Database"}, "values": {"static_permittivity": 10.6, "electronic_permittivity": 9.23, "ionic_permittivity": 1.36, "refractive_index": 3.04, "principal_refractive_indices": [3.038, 3.038, 3.038], "birefringence": 0.0, "reflectance_below_the_gap": 0.255, "electronic_polarisability_Å3_per_formula_unit": 63.0, "static_permittivity_tensor": [[10.6, 0, 0], [0, 10.6, 0], [0, 0, 10.6]], "electronic_permittivity_tensor": [[9.23, 0, 0], [0, 9.23, 0], [0, 0, 9.23]], "born_charges_e": [{"site": "Cu", "mean": 0.78, "tensor": [[0.77, 0, 0], [0, 0.78, 0.63], [0, 0.63, 0.78]]}, {"site": "Sn", "mean": 2.6}, {"site": "W", "mean": 0.1}, {"site": "Se1", "mean": -1.53, "tensor": [[-1.53, -0.58, -0.58], [-0.58, -1.53, -0.58], [-0.58, -0.58, -1.53]]}, {"site": "Se2", "mean": -0.31, "tensor": [[-0.31, -0.41, -0.41], [-0.41, -0.31, -0.41], [-0.41, -0.41, -0.31]]}], "infrared_active_frequencies_cm-1": [58, 107, 136, 148, 186, 195, 223, 288], "permittivity_that_each_adds": [0.0, 0.43, 0.0, 0.15, 0.18, 0.19, 0.38, 0.03], "other_optical_frequencies_cm-1": [45, 70, 85, 161, 178, 184, 189, 195, 200, 261], "highest_polar_longitudinal_frequency_cm-1": 288}, "ground_state": {"method": "r²SCAN", "program": "dft", "energy_above_hull_meV_per_atom": 0, "magnetic_order": "none"}, "notes_on_the_results": {"notes": ["The k-mesh may be coarse for the vibrations. It wasn't refined further, since a small error in their forces would change the static permittivity by under 4%.", "The least direct gap is only 0.38 eV in r²SCAN, whose gaps are usually too narrow, so the electronic permittivity and the figures that follow from it may be too large. In our tests r²SCAN's ε∞ was 7% above measurement in GaAs, but 29% in Cu₂O, whose band edge has d states.", "Of the 1.36 that the ions add to the mean permittivity, 0.43 comes from the vibration at 107 cm⁻¹ (kinetic energy 41% Se, 39% Cu and 16% W), 0.38 from that at 223 cm⁻¹ (54% Se and 46% Sn) and 0.19 from that at 195 cm⁻¹ (52% Cu and 47% Se). The polar vibrations' mean frequency, weighted by what each adds and taken over inverse squares, is 147 cm⁻¹.", "The lowest optical vibration's kinetic energy is 55% Cu and 45% Se, and the highest one's 60% Se and 34% W.", "The remaining notes are on the crystal's structure and ground state.", "The ground state's band edges weren't searched for again with spin–orbit coupling, so its gap with that may be too wide."], "on_the_method": {"known_error": "In our tests against measurements, in r²SCAN, electronic permittivities over 5, in transition metals' compounds, were typically 16% too high (12 crystals), and static ones under 20 in those compounds were 13% off (10, mostly measured at room temperature)."}}, "run_times": {"this_property": ["r²SCAN DFPT Γ-point phonons, permittivity and Born charges with their ground state (16 atoms, 5×5×5 k-mesh, further k-points of its own for the field's response): 3.0 min on 16 vCPUs (AMD EPYC)."]}}